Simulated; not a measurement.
{"formula": "K2Hg3V2O8(OH)2", "space_group": "C2/m", "property": "electric field gradients and quadrupole couplings", "method": {"name": "r²SCAN", "program": "dft", "known_error": "These runs use's own PAW data, which differ from the ground state's."}, "notes": ["The gradients are for atoms at rest. Vzz is the tensor's principal value of largest size. A coupling is the size of eQVzz/h, for the isotope's tabulated quadrupole moment Q (Stone, IAEA, INDC(NDS)-0833, 2021). A site's number counts its element's sites in the structure's order.", "Spin–orbit coupling is left out, which can move the gradients at and beside Hg. In our tests it moved some heavy elements' by next to nothing, and Bi's in Bi₂Se₃ by over half.", "Our tests had no ²H. Where water or a CH₃, NH₃ or NH₄ group turns, a measured coupling is an average, and can be far smaller.", "The remaining notes are on the crystal's structure and ground state.", "In our tests on thirteen oxides of pentavalent V, the gap in r²SCAN was from 13% narrower than the measured one to 30% wider, and more often wider."], "caution": "Some of these results are doubtful; see the notes after them.", "structure": {"cell": {"a": 14.53, "b": 7, "c": 5.721, "beta": 97.01}, "sites": [["K", "4i", 0.2399, 0, 0.3243], ["Hg", "2a", 0, 0, 0], ["Hg", "4h", 0, 0.2845, 0.5], ["V", "4i", 0.3657, 0, 0.8604], ["O", "4i", 0.0722, 0, 0.7234], ["O", "4i", 0.2506, 0, 0.8544], ["O", "4i", 0.4111, 0, 0.1433], ["O", "8j", 0.1088, 0.29, 0.2943], ["H", "4i", 0.1397, 0, 0.7809]], "relaxed_in": "r²SCAN", "starting_structure": "a calculated one from the Open Quantum Materials Database"}, "values": {"sites": {"K": {"Vzz_1e21_V_per_m2": -1.32, "asymmetry": 0.79, "isotope": "39K", "quadrupole_coupling_size_MHz": 1.93, "highest_NQR_line_MHz": 1.06}, "Hg1": {"Vzz_1e21_V_per_m2": -67.9, "asymmetry": 0.22, "Vzz_axis": "towards a neighbouring O", "isotope": "201Hg", "quadrupole_coupling_size_MHz": 635, "highest_NQR_line_MHz": 320}, "Hg2": {"Vzz_1e21_V_per_m2": -41.6, "asymmetry": 0.07, "Vzz_axis": "towards a neighbouring O", "isotope": "201Hg", "quadrupole_coupling_size_MHz": 390, "highest_NQR_line_MHz": 195}, "V": {"Vzz_1e21_V_per_m2": -3.93, "asymmetry": 0.37, "isotope": "51V", "quadrupole_coupling_size_MHz": 4.94, "highest_NQR_line_MHz": 1.04}, "O1": {"Vzz_1e21_V_per_m2": -10.5, "asymmetry": 0.8, "isotope": "17O", "quadrupole_coupling_size_MHz": 6.49, "highest_NQR_line_MHz": 1.77}, "O2": {"Vzz_1e21_V_per_m2": -2.48, "asymmetry": 0.92, "isotope": "17O", "quadrupole_coupling_size_MHz": 1.54, "highest_NQR_line_MHz": 0.412}, "O3": {"Vzz_1e21_V_per_m2": -2.46, "asymmetry": 0.83, "isotope": "17O", "quadrupole_coupling_size_MHz": 1.52, "highest_NQR_line_MHz": 0.414}, "O4": {"Vzz_1e21_V_per_m2": 7.99, "asymmetry": 0.36, "isotope": "17O", "quadrupole_coupling_size_MHz": 4.95, "highest_NQR_line_MHz": 1.45}, "H": {"Vzz_1e21_V_per_m2": 2.78, "asymmetry": 0.12, "isotope": "2H", "quadrupole_coupling_size_MHz": 0.192, "highest_NQR_line_MHz": 0.15}}}, "ground_state": {"method": "r²SCAN", "program": "dft", "energy_above_hull_meV_per_atom": 27, "magnetic_order": "none"}, "notes_on_the_results": {"notes": ["We haven't compared a gradient at Hg1 and Hg2 with measurement, so the known error doesn't cover it.", "Where the asymmetry is near 1, Vzz's sign and axis say little."]}, "run_times": {"this_property": ["r²SCAN single point with electric field gradients (19 atoms, 144 k-points): 96 s on 4 vCPUs (Intel Xeon)."]}}